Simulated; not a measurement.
{"formula": "CaLa2YSe4", "space_group": "P2/m", "property": "relaxed structure and formation energy", "method": {"name": "r²SCAN+rVV10", "program": "dft"}, "notes": ["A learned potential took the relaxation's first steps, and DFT finished it. No distortion of lower symmetry was looked for, except any that an order of spins or orbitals brings, so the crystal may be unstable against one.", "The hull is built from a list of measured and predicted phases of these elements, in the same method. Most of those were relaxed by a learned potential and then loosely by DFT, which in a few left the potential's cell as it was.", "In our tests the cohesive energies of 22 transition metals missed by 0.4 eV per atom on average, and a compound carries its elements' errors in proportion.", "The states at the Fermi level are averaged over about 0.1 eV.", "A label such as La1 counts that element's sites, in the structure's order.", "The formation energy is relative to fcc Ca, double hcp La, hcp Y (ferromagnetic in r²SCAN+rVV10, unlike the real metal; the moments lower that metal by about 40 meV per Y atom) and trigonal Se.", "Our list of phases has no other structure of this formula, so none was compared."], "values": {"formation_energy_eV_per_atom": -2.208, "energy_above_hull_meV_per_atom": 27, "cohesive_energy_eV_per_atom": 5.44, "band_gap_eV": 0.0, "states_at_fermi_level_per_eV_per_atom": 0.46, "unenhanced_sommerfeld_coefficient_mJ_per_K2_per_mol_of_atoms": 1.09, "density_g_per_cm3": 5.72, "volume_Å3_per_atom": 26.23, "magnetic_order": "none", "dimensions_of_bonding": 3, "is_polar": false, "nearest_neighbours_Å": {"Y–Se": 2.89, "Ca–Se": 2.91, "La–Se": 3.04}, "neighbours": {"Ca": "6 Se at 2.91 Å [CaSe₆ octahedron]", "La1": "6 Se at 3.05 Å [LaSe₆ octahedron, angles 86 to 94°]", "La2": "6 Se at 3.04 Å [LaSe₆ octahedron, angles 86 to 94°]", "Y": "6 Se at 2.89 Å [YSe₆ octahedron]", "Se1": "2 Y at 2.89 Å, 1 Ca at 2.91 Å and 3 La (1 at 3.04 and 2 at 3.05 Å)", "Se2": "1 Y at 2.89 Å, 2 Ca at 2.91 Å and 3 La (2 at 3.04 and 1 at 3.05 Å)"}, "lowest_mixture_of_other_formulas": [{"formula": "LaYSe2", "space_group": "R-3m", "share_of_atoms": 0.5, "formation_energy_eV_per_atom": -2.164, "structure_is_by_analogy": true}, {"formula": "CaSe", "space_group": "Fm-3m", "share_of_atoms": 0.25, "formation_energy_eV_per_atom": -2.337, "structure_is_from": "the Materials Project"}, {"formula": "LaSe", "space_group": "Fm-3m", "share_of_atoms": 0.25, "formation_energy_eV_per_atom": -2.274, "structure_is_from": "the Materials Project"}], "energy_above_that_mixture_meV_per_atom": 27}, "structure": {"cell": {"a": 7.245, "b": 4.171, "c": 7.349, "beta": 109.07}, "sites": [["Ca", "1a", 0, 0, 0], ["La", "1f", 0, 0.5, 0.5], ["La", "1g", 0.5, 0, 0.5], ["Y", "1e", 0.5, 0.5, 0], ["Se", "2m", 0.2574, 0, 0.7684], ["Se", "2n", 0.2462, 0.5, 0.2329]], "relaxed_in": "r²SCAN+rVV10", "before_relaxation": {"source": "a calculated one from the Alexandria database", "space_group": "P2/m", "cell": {"a": 7.302, "b": 4.199, "c": 7.37, "beta": 109.05}, "sites": [["Ca", "1a", 0, 0, 0], ["La", "1f", 0, 0.5, 0.5], ["La", "1g", 0.5, 0, 0.5], ["Y", "1e", 0.5, 0.5, 0], ["Se", "2m", 0.2567, 0, 0.7669], ["Se", "2n", 0.247, 0.5, 0.2351]]}}, "notes_on_the_results": {"notes": ["Through its 6 Se, Ca shares edges with 2 Ca, 6 La and 4 Y, and corners with 6 La. Through its 6 Se, La1 shares edges with 4 Ca, 6 La and 2 Y, and corners with 6 Y. Through its 6 Se, La2 shares edges with 2 Ca, 6 La and 4 Y, and corners with 6 Ca. Through its 6 Se, Y shares edges with 4 Ca, 6 La and 2 Y, and corners with 6 La.", "No lower state came from starting with parallel or opposed spins."], "on_the_method": {"known_error": "On compounds with a large volume per atom in our tests, it missed measured formation enthalpies by 0.06 eV per atom and volumes by 1.7% on average. Its competing phases and elements may have used any of our builds. Put on one zero, their energies agreed within 0.13 meV per atom in nine of ten, but about one magnetic run in fifty ended in another state."}}, "run_times": {"relaxation_and_ground_state": ["The learned potential PET-MAD, first guess at the structure, which DFT may not use (8 atoms): 13 s on 4 vCPUs (AMD EPYC).", "r²SCAN+rVV10 single point, 3 runs (8 atoms): from 12 s (144 k-points, light settings) to 18 s (48 k-points, spin-polarised) on 4 vCPUs (AMD EPYC), summing to 47 s.", "r²SCAN+rVV10 single point, 9 runs: from 7 s (8 atoms, 144 k-points, spin-polarised, light settings) to 24 s (16 atoms, 72 k-points, spin-polarised, light settings) on 16 vCPUs (AMD EPYC), summing to 2.3 min.", "r²SCAN+rVV10 relaxation (8 atoms, 200 k-points, 5 steps): 14 s on 16 vCPUs (AMD EPYC).", "r²SCAN+rVV10 single point with band energies (8 atoms, 240 k-points, bands at 299 k-points): 13 s on 16 vCPUs (AMD EPYC).", "Together these used 47 vCPU-minutes."]}}